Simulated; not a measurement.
{"formula": "Ba3CuNb2O9", "space_group": "C2/m", "property": "lattice thermal conductivity", "of": {"temperature_K": 300}, "method": {"name": "harmonic phonons by finite displacements in r²SCAN", "program": "Our DFT code for the forces and phonopy 4.13 for the interpolation, with our own scripts for the force constants and sums", "known_error": "In our tests of r²SCAN, 11 of 136 crystals with a measured structure had an imaginary mode, and in 7 crystals whose lowest mode was at 20i to 73i cm⁻¹, VASP's lay within 9 cm⁻¹ of it."}, "notes": ["Wavevectors q are in the reciprocal axes of the conventional cell.", "The remaining notes are on the crystal's structure and ground state.", "r²SCAN can choose the wrong magnetic order, or give one to a crystal that really has none."], "caution": "Some of these results are doubtful; see the notes after them.", "structure": {"cell": {"a": 9.893, "b": 5.857, "c": 7.112, "beta": 92.64}, "sites": [["Ba", "2a", 0, 0, 0], ["Ba", "4i", 0.3359, 0, 0.3359], ["Cu", "2c", 0, 0, 0.5], ["Nb", "4i", 0.3295, 0, 0.8225], ["O", "2b", 0, 0.5, 0], ["O", "4e", 0.25, 0.25, 0], ["O", "4i", 0.1594, 0, 0.6723], ["O", "8j", 0.0937, 0.2628, 0.3227]], "relaxed_in": "r²SCAN", "starting_structure": "a calculated one from the Alexandria database"}, "values": {"conductivity_W_per_m_K": null}, "ground_state": {"method": "r²SCAN", "program": "our DFT code", "energy_above_hull_meV_per_atom": 0, "magnetic_order": "antiferromagnetic"}, "notes_on_the_results": {"notes": ["No conductivity was calculated, since the Boltzmann equation needs every phonon to be real.", "There are imaginary modes at 1 of the 6 wavevectors that were calculated. The lowest calculated mode is 40i cm⁻¹ at q = (0, 0, 1/2). It has 41% of its kinetic energy on O, 31% on Ba and 29% on Nb, and moves the atoms mostly along b. O moves furthest. So the crystal would distort at 0 K, unless zero-point motion prevents it. Heat can make such a structure stable, which harmonic phonons can't show.", "The remaining notes are on the crystal's structure and ground state.", "The crystal's relaxation began in space group P-3m1 with 15 atoms in the primitive cell, and didn't keep that symmetry.", "Without a U, the gap in r²SCAN of a compound with moments on an open d shell can be several times too narrow."]}, "run_times": {"this_property": ["Our DFT code, r²SCAN single point, 131 runs (spin-polarised): from 30 s (30 atoms, 144 k-points) to 4.8 min (60 atoms, 72 k-points) on 16 vCPUs, summing to 5.7 h.", "Our DFT code, PBEsol+U single point, 2 runs (30 atoms, 24 k-points, spin-polarised): 13 to 48 s each on 4 vCPUs (Intel Xeon).", "Our DFT code, PBEsol+U single point (30 atoms, 108 k-points, spin-polarised): 19 s on 16 vCPUs (AMD EPYC).", "Our DFT code, PBEsol+U search for the lowest filling of the orbitals (30 atoms, 9 k-points, spin-polarised, light settings): 52 s on 4 vCPUs (Intel Xeon).", "Our DFT code, PBEsol+U relaxation (30 atoms, 24 k-points, spin-polarised, 7 steps): 12 s on 16 vCPUs (AMD EPYC).", "Our DFT code, PBEsol+U single point with band energies, 3 runs (30 atoms, 108 k-points, spin-polarised): from 28 s (bands at 76 k-points) to 45 s (bands at 30 k-points) on 16 vCPUs, summing to 1.8 min.", "Our DFT code, PBEsol+U DFPT permittivity and Born charges with their ground state (30 atoms, 45 k-points, further k-points of its own for the field's response, spin-polarised): 2.2 min on 16 vCPUs (Intel Xeon).", "phonopy, phonon spectrum and thermal properties from given force constants (15 atoms): 5 s on 4 vCPUs (AMD EPYC).", "phonopy, phonon density of states from given force constants (15 atoms): 3 s on 4 vCPUs (AMD EPYC).", "Together these used 92 vCPU-hours."]}}